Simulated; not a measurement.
{"formula": "Sm(NH2SO3)3·H2O", "space_group": "P-1", "property": "surface energy and band edges", "of": {"face": "(0 1 0)", "termination": "H, with N at 0.18 Å beneath it as cut"}, "method": {"name": "r²SCAN+rVV10 on a slab, with HSE06 for the band edges that are marked so", "program": "our DFT code", "known_error": "In our tests on ten faces, ionisation energies were on average 0.4 eV off in HSE06 and 0.8 in r²SCAN, and up to 1.1 and 1.7 too low (MgO), and seven faces' affinities 0.3 and 0.4 eV off on average, and up to 0.9 and 1.2; the surface energy is untested."}, "notes": ["The band edges are the crystal's own, and leave out the face's states in the gap.", "Layers, chains or molecules can stay where the learned potential left them, with forces under the limit, so the outer atoms' moves are unsure.", "The band edges leave out the 4f levels of Sm, which may really lie in the gap and set the ionisation energy or the affinity.", "The slab is bare and stoichiometric. A learned potential (PET-OMat) chose its cut and starting positions, from which r²SCAN+rVV10 relaxed it, with its middle held. A reconstruction may have been missed.", "The remaining notes are on the crystal's structure and ground state.", "Sm is calculated as trivalent, with its 4f electrons held in the core, so their moment and levels are left out. Its PAW file is pslibrary's, regenerated with an added f projector that was set by agreement with VASP.", "Sm's empty 4f level may really lie below the conduction band, and narrow the gap.", "The gap in r²SCAN+rVV10 is usually too narrow, unless a real 4f level lies inside it."], "structure": {"cell": {"a": 6.694, "b": 9.29, "c": 9.234, "alpha": 69, "beta": 83.77, "gamma": 75.35}, "sites": [["Sm", "2i", 0.1335, 0.0864, 0.1869], ["N", "2i", 0.1293, 0.5725, 0.2351], ["N", "2i", 0.3221, 0.2597, 0.6481], ["N", "2i", 0.436, 0.7272, 0.6557], ["H", "2i", 0.0251, 0.377, 0.7738], ["H", "2i", 0.1849, 0.4122, 0.1543], ["H", "2i", 0.1713, 0.5518, 0.3455], ["H", "2i", 0.3353, 0.3623, 0.0244], ["H", "2i", 0.3686, 0.2495, 0.5421], ["H", "2i", 0.4151, 0.3139, 0.6807], ["H", "2i", 0.421, 0.8112, 0.7056], ["H", "2i", 0.4599, 0.6173, 0.7397], ["S", "2i", 0.2287, 0.758, 0.5576], ["S", "2i", 0.2594, 0.6959, 0.111], ["S", "2i", 0.3006, 0.0938, 0.7812], ["O", "2i", 0.0427, 0.7644, 0.6584], ["O", "2i", 0.1732, 0.7318, 0.96], ["O", "2i", 0.1539, 0.0385, 0.7199], ["O", "2i", 0.2254, 0.9136, 0.4382], ["O", "2i", 0.2333, 0.8383, 0.1507], ["O", "2i", 0.2211, 0.1407, 0.9158], ["O", "2i", 0.2314, 0.3313, 0.1046], ["O", "2i", 0.2655, 0.6271, 0.5014], ["O", "2i", 0.4734, 0.6056, 0.1274], ["O", "2i", 0.505, 0.0273, 0.1852]], "relaxed_in": "r²SCAN+rVV10", "starting_structure": "a calculated one from the Materials Project", "slab": {"atoms": 150, "thickness_A": 25.3, "surface_cell": {"a": 6.69, "b": 9.23, "gamma": 96.2}}}, "values": {"surface_energy_J_per_m2": 0.21, "cleavage_energy_meV_per_A2": 25.7, "ionisation_energy_eV": 7.28, "electron_affinity_eV": 1.46, "ionisation_energy_hse06_eV": 8.08, "electron_affinity_hse06_eV": 1.01, "gap_at_face_eV": 5.7, "filled_surface_states_above_valence_top_eV": 0.11, "tensile_surface_stress_averaged_over_directions_N_per_m": -0.1, "outer_atoms_move_out_from_slab_middle_A": {"H": -0.03}}, "ground_state": {"method": "r²SCAN+rVV10", "program": "our DFT code", "energy_above_hull_meV_per_atom": 73, "magnetic_order_without_4f_moments": "none"}, "notes_on_the_results": {"notes": ["The cut breaks only hydrogen bonds, 3.3 H···N (1.84 Å) and 3.3 H···O (1.96 Å) per nm², for the two new faces together."]}, "run_times": {"this_property": ["The learned potential PET-OMat, first guess at the structure, which DFT may not use (50 atoms): 33 s on 4 vCPUs (AMD EPYC).", "The learned potential PET-OMat, screening and relaxations of candidate slabs, 4 runs: from 4.0 min (at most 128 atoms, 1 face) to 20 min (at most 128 atoms, 8 faces) on 16 vCPUs (AMD EPYC), summing to 40 min.", "Our DFT code, r²SCAN+rVV10 relaxation in a fixed cell, 6 runs (cell with vacuum): from 47 s (100 atoms, 4 k-points, 10 steps) to 1.9 min (150 atoms, 4 k-points, 10 steps) on 16 vCPUs, summing to 7.6 min.", "Our DFT code, r²SCAN+rVV10 single point, 12 runs: from 13 s (50 atoms, 3×3×3 k-mesh) to 71 s (150 atoms, 9 k-points, cell with vacuum) on 16 vCPUs (Intel Xeon), summing to 7.2 min.", "Our DFT code, r²SCAN+rVV10 single point with band energies, 5 runs: from 10 s (50 atoms, 12 k-points, bands at 1 k-point) to 2.1 min (150 atoms, 9 k-points, bands at 17 k-points, cell with vacuum) on 16 vCPUs (Intel Xeon), summing to 6.4 min.", "Our DFT code, HSE06 single point with band energies (50 atoms, 12 k-points, bands at 1 k-point): 3.9 min on 16 vCPUs (AMD EPYC).", "Our DFT code, HSE06 single point, 2 runs (100 atoms, 4 k-points, cell with vacuum): 2.1 h each on 16 vCPUs (Intel Xeon).", "Our DFT code, HSE06 single point (100 atoms, 4 k-points, cell with vacuum): 11 min on 32 vCPUs (AMD EPYC).", "Together these used 91 vCPU-hours.", "These runs were for 3 cuts of its faces together."]}}